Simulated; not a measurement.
{"formula": "CdSn2As2", "space_group": "R-3m", "property": "band gap", "method": {"name": "HSE06, without phonons or spin–orbit coupling, but for the values that name the coupling", "program": "dft", "known_error": "In our tests HSE06 closed several narrow gaps, of up to 0.3 eV, and an optical one of 0.75 eV. A zero can also be false where the real crystal has a lower symmetry."}, "structure": {"cell": {"a": 4.035, "c": 25.78}, "sites": [["Cd", "3a", 0, 0, 0], ["Sn", "6c", 0, 0, 0.2102], ["As", "6c", 0, 0, 0.3999]], "relaxed_in": "r²SCAN+rVV10", "starting_structure": "a calculated one from the Alexandria database"}, "values": {"band_gap_eV": 0.0, "band_gap_with_spin_orbit_eV": 0.0}, "ground_state": {"method": "r²SCAN+rVV10", "program": "dft", "energy_above_hull_meV_per_atom": 40, "band_gap_eV": 0.0, "band_gap_with_spin_orbit_eV": 0.0, "magnetic_order": "none"}, "notes_on_the_results": {"notes": ["When HSE06 is made self-consistent with spin–orbit coupling, there is still no gap."]}, "run_times": {"this_property": ["HSE06 single point with band energies (5 atoms, 196 k-points, bands at 7 k-points): 99 s on 16 vCPUs (AMD EPYC).", "r²SCAN+SOC single point with band energies (5 atoms, 256 k-points, with a search for the band edges over many further k-points): 9 s on 16 vCPUs (AMD EPYC).", "HSE06+SOC single point with band energies (5 atoms, 196 k-points, bands at 4 k-points): 5.8 min on 16 vCPUs (AMD EPYC).", "r²SCAN single point, 2 runs (5 atoms): 5 s (100 k-points) and 11 s (800 k-points) on 4 vCPUs (AMD EPYC).", "r²SCAN single point with band energies (5 atoms, 432 k-points, bands at 213 k-points): 13 s on 4 vCPUs (AMD EPYC).", "Together these used 2.1 vCPU-hours."]}}